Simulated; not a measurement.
{"formula": "Cs2InI5", "space_group": "I4mm", "property": "spin–orbit splittings at the band edges", "method": {"name": "r²SCAN with spin–orbit coupling", "program": "dft", "known_error": "In our tests on 11 semiconductors with no atom heavier than tellurium, r²SCAN's split-off energies were typically 5% under the measured ones (in Carrier and Wei, arXiv:cond-mat/0403409), while its gaps are usually too narrow, and its spin splittings have had only one test against measurement (Sakano et al., arXiv:1205.3005)."}, "notes": ["The bands, and so the gap, were made self-consistent with spin–orbit coupling, with no atom moved.", "Coordinates of k are in the reciprocal axes of the conventional cell.", "The remaining notes are on the crystal's structure and ground state.", "The gap of a halide in r²SCAN+rVV10 is typically 25 to 35% too narrow, by our tests.", "With spin–orbit coupling a gap in r²SCAN+rVV10 is usually too narrow, so it needn't be nearer the real one than the gap without."], "structure": {"cell": {"a": 8.573, "c": 10.824}, "sites": [["Cs", "4b", 0, 0.5, 0], ["In", "2a", 0, 0, 0.203], ["I", "2a", 0, 0, 0.95], ["I", "8c", 0.2328, 0.2328, 0.2542]], "relaxed_in": "r²SCAN+rVV10", "starting_structure": "a guess, made by putting other elements into a known structure and scaling its cell"}, "values": {"r²SCAN_gap_without_the_coupling_eV": 1.88, "r²SCAN_gap_with_the_coupling_eV": 1.69, "valence_top_at": "near k = (0.15, 0, 0.02)", "conduction_bottom_at": "Γ", "valence_spin_splitting_meV": 110, "valence_spin_splitting_coefficient_α_eV_Å": 0.58, "conduction_spin_splitting_meV": 0, "conduction_spin_splitting_coefficient_α_eV_Å": 0.09}, "ground_state": {"method": "r²SCAN+rVV10", "program": "dft", "energy_above_hull_meV_per_atom": 33, "magnetic_order": "none"}, "notes_on_the_results": {"notes": ["Without the coupling, neither edge is a threefold level that lies clear of the other bands, so no split-off energy is given.", "Spins at the valence edge: the band's two branches lie 114 meV apart. The edge lies 0.108 Å⁻¹ from Γ, where time reversal makes them meet, and 28 meV higher than the band there. Near Γ they part by 2αk, with a linear coefficient α of 0.58 eV Å across [0 0 1] and next to nothing along it. The two branches carry next to no spin. What they have is about 7% of a full spin, and its share on one axis, 50%, doesn't count.", "Spins at the conduction edge: the band's two branches lie within 1 meV of each other. Near Γ they part by 2αk, with a linear coefficient α of 0.09 eV Å across [0 0 1] and next to nothing along it. The spins circle round the point at right angles to k, in Rashba's pattern. Their component along any one axis makes up at most 50% of their squared length, with each direction of k weighted by its splitting squared. Rashba's pattern makes up 100% of the spins' squared length, with the same weights."]}, "run_times": {"this_property": ["r²SCAN single point, 2 runs (8 atoms): 9 s (3×3×3 k-mesh) and 18 s (5×5×5 k-mesh) on 4 vCPUs (Intel Xeon).", "r²SCAN single point with band energies, 3 runs (8 atoms, 3×3×3 k-mesh): from 21 s (bands at 10 k-points) to 53 s (bands at 37 k-points) on 4 vCPUs (Intel Xeon), summing to 99 s.", "r²SCAN+SOC single point with band energies (8 atoms, 3×3×3 k-mesh, with a search for the band edges over many further k-points): 35 s on 16 vCPUs (Intel Xeon).", "Together these used 18 vCPU-minutes."]}}